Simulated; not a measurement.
{"formula": "Sc3GaC", "space_group": "Pm-3m", "property": "plasma frequency and Fermi velocity", "method": {"name": "r²SCAN", "program": "The DFT code and BoltzTraP2 26.3.1", "known_error": "In our tests on 28 metals, its plasma frequencies missed the measured ones by 13% in the median and were mostly too high, most of all in the magnets Fe and FeSn, at 1.7 and 2.6 times the measured."}, "notes": ["BoltzTraP2 interpolated the bands from 1360 irreducible k-points. The sums over the Fermi surface are at 300 K, without spin–orbit coupling. The plasma frequency is Drude's, unscreened. All electrons are taken to have one mean free path λ, which isn't calculated. Correlations that make electrons heavier are left out."], "caution": "Some of these results are doubtful; see the notes after them.", "structure": {"cell": {"a": 4.467}, "sites": [["Sc", "3c", 0, 0.5, 0.5], ["Ga", "1a", 0, 0, 0], ["C", "1b", 0.5, 0.5, 0.5]], "relaxed_in": "r²SCAN", "starting_structure": "a calculated one from the Materials Project"}, "values": {"plasma_frequency_eV": 0.68, "rms_fermi_velocity_1e5_m_per_s": 2.28, "resistivity_times_mean_free_path_1e-16_ohm_m2": 252}, "ground_state": {"method": "r²SCAN", "program": "dft", "energy_above_hull_meV_per_atom": 0, "magnetic_order": "none"}, "notes_on_the_results": {"notes": ["In this method it has few carriers, whose number rests on a slight overlap of the bands, so these figures are only rough.", "The remaining notes are on the crystal's structure and ground state.", "The ground state's bands, in r²SCAN, touch or overlap only slightly, and that functional can close a real gap."]}, "run_times": {"this_property": ["r²SCAN single point with band energies, 7 runs (5 atoms, 500 k-points): from 3 s (bands at 44 k-points) to 8 s (bands at 320 k-points) on 4 vCPUs (AMD EPYC), summing to 45 s.", "r²SCAN single point with band energies, 2 runs (5 atoms, 500 k-points): 6 s (bands at 570 k-points) and 10 s (bands at 1,360 k-points) on 16 vCPUs.", "BoltzTraP2, band interpolation and Boltzmann transport, 5 runs (5 atoms, 5 bands): from 3 s (44 irreducible k-points) to 26 s (1,360 irreducible k-points) on 4 vCPUs (Intel Xeon), summing to 47 s.", "Together these used 10 vCPU-minutes."]}}